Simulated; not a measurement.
{"formula": "La2Zn2In3", "space_group": "Cmcm", "property": "orbital make-up of the electronic states", "method": {"name": "r²SCAN, with Löwdin's projections of the states", "program": "our DFT code", "known_error": "In our tests on 61 crystals, our DFT code and VASP agreed within 0.05 eV on a centre and 1 point on a share nine times in ten, but another choice of orbitals often changes a share by 10 to 60% of itself, and typically moves a centre by 0.1 eV, or by 0.3 for an early metal's d and 0.7 for a metal's p."}, "notes": ["Our DFT code projects the states on free atoms' orbitals, made orthogonal by Löwdin's method, and our own script averages over energy, so counts and shares are approximate.", "A shell's centre is the mean energy of the middle 80% of its filled states, over all its element's atoms, and its marks are the means around their 10% and 90% points. Its count includes its share of the bonds, so a formally empty shell has one too.", "In our tests against measurement (in arXiv:1505.05245 and arXiv:2007.11150), r²SCAN put the d states of Zn and Cd 1.6 to 3.2 eV too high.", "Energies are from the Fermi level, and states are counted down to −12 eV, or −17 for La 5d, Zn 3d, In 5s and In 5p. A shell may have gaps between its marks, so its centre is a mean and needn't be a level. Weight in a distant band can pull a mark far out, and the centre too.", "Densities of states are of both spins, and are converged to about 5%, except beside narrow peaks and in dips. Those at the Fermi level are averaged over about 0.1 eV, so beside a steep edge they take in its tail.", "The rest of the states lies in shells that aren't named, such as most elements' outer s, or in no orbital, as between the atoms. Most metals' empty p shells aren't projected on, so their neighbours' counts and shares take in part of that weight.", "The d shell of La is wide enough to take in part of the neighbours' states, so its weight in the filled states and at the Fermi level can be too high.", "The f shell of La is empty in the free atom, so its count is mixed in from other states, and its weight in the filled states and at the Fermi level depends much on the projection.", "These states are calculated without spin–orbit coupling, which would split In 5p."], "structure": {"cell": {"a": 4.731, "b": 20.42, "c": 7.435}, "sites": [["La", "4c", 0, 0.048, 0.25], ["La", "4c", 0, 0.836, 0.25], ["Zn", "8f", 0, 0.3151, 0.5703], ["In", "4c", 0, 0.2218, 0.25], ["In", "8f", 0, 0.4356, 0.0641]], "relaxed_in": "r²SCAN", "starting_structure": "a calculated one from the Alexandria database"}, "values": {"filled_shells": {"La 5d": {"electrons_per_atom": 2.2, "centre_eV": -1.76, "lower_mark_eV": -5.8, "upper_mark_eV": -0.3}, "La 4f": {"electrons_per_atom": 0.1, "centre_eV": -1.18, "lower_mark_eV": -3.9, "upper_mark_eV": -0.2}, "Zn 3d": {"electrons_per_atom": 10.0, "centre_eV": -7.43, "lower_mark_eV": -7.7, "upper_mark_eV": -7.2}, "In 5s": {"electrons_per_atom": 1.2, "centre_eV": -5.68, "lower_mark_eV": -7.8, "upper_mark_eV": -2.6}, "In 5p": {"electrons_per_atom": 2.5, "centre_eV": -1.95, "lower_mark_eV": -5.6, "upper_mark_eV": -0.5}}, "states_at_the_fermi_level_per_eV_per_atom": 0.3, "mean_states_per_eV_per_atom_in_ranges_from_the_fermi_level": {"−1.5 to 0 eV": 0.69, "−0.3 to 0 eV": 0.39, "0 to 0.3 eV": 0.32, "0 to 1.5 eV": 0.48}, "shares_at_the_fermi_level_percent": {"La 5d": 54, "In 5p": 31, "La 4f": 5, "In 5s": 2, "the rest": 7}, "states_at_the_fermi_level_per_eV_per_atom_of_its_element": {"La 5d": 0.56, "La 4f": 0.053, "Zn 3d": 0.005, "In 5s": 0.012, "In 5p": 0.21}}, "ground_state": {"method": "r²SCAN", "program": "our DFT code", "energy_above_hull_meV_per_atom": 44, "magnetic_order": "none"}, "notes_on_the_results": {"notes": ["Within 1.5 eV of the Fermi level the density of states, per eV and atom and averaged over about 0.1 eV, is highest (1.11) at −0.65 eV. It stays above half of that from −1.33 to −0.28 eV. Within 1.5 eV of the Fermi level it is lowest (0.21) at +0.40 eV."]}, "run_times": {"this_property": ["Our DFT code, r²SCAN single point with density of states (14 atoms, 320 k-points, 1,764-point k-mesh for the density of states): 2.1 min on 16 vCPUs (Intel Xeon)."]}}